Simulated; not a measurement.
{"formula": "NiIrZn", "space_group": "C2/m", "property": "electric field gradients and quadrupole couplings", "method": {"name": "r²SCAN", "program": "our DFT code", "known_error": "These runs use's own PAW data, which differ from the ground state's."}, "notes": ["The gradients are for atoms at rest. Vzz is the tensor's principal value of largest size. A coupling is the size of eQVzz/h, for the isotope's tabulated quadrupole moment Q (Stone, IAEA, INDC(NDS)-0833, 2021). A site's number counts its element's sites in the structure's order.", "Spin–orbit coupling is left out, which can move the gradients at and beside Ir. In our tests it moved some heavy elements' by next to nothing, and Bi's in Bi₂Se₃ by over half."], "caution": "Some of these results are doubtful; see the notes after them.", "values": {"sites": {"Ni1": {"Vzz_1e21_V_per_m2": -2.44, "asymmetry": 0.44, "isotope": "61Ni", "quadrupole_coupling_size_MHz": 9.55, "highest_NQR_line_MHz": 4.93}, "Ni2": {"Vzz_1e21_V_per_m2": -2.96, "asymmetry": 0.42, "isotope": "61Ni", "quadrupole_coupling_size_MHz": 11.6, "highest_NQR_line_MHz": 5.97}, "Ir": {"Vzz_1e21_V_per_m2": -3.45, "asymmetry": 0.84, "Vzz_axis": "at 40° to its shortest bond (to Ni)", "isotope": "191Ir", "quadrupole_coupling_size_MHz": 68.0, "highest_NQR_line_MHz": 37.8}, "Zn": {"Vzz_1e21_V_per_m2": -4.75, "asymmetry": 0.1, "isotope": "67Zn", "quadrupole_coupling_size_MHz": 14.0, "highest_NQR_line_MHz": 4.2}}}, "structure": {"cell": {"a": 4.535, "b": 7.941, "c": 4.444, "beta": 108.39}, "sites": [["Ni", "2a", 0, 0, 0], ["Ni", "2d", 0, 0.5, 0.5], ["Ir", "4g", 0, 0.3369, 0], ["Zn", "4h", 0, 0.1629, 0.5]], "relaxed_in": "r²SCAN", "starting_structure": "a calculated one from the Alexandria database"}, "ground_state": {"method": "r²SCAN", "program": "our DFT code", "energy_above_hull_meV_per_atom": 22, "magnetic_order": "none"}, "notes_on_the_results": {"notes": ["At Ir, a coarser mesh of k-points changes the gradient by 7%.", "By Löwdin's projections in our DFT code, Ir's d orbitals hold 8.17 electrons, and dxy + dx²−y² − (dxz + dyz)/2 − dz² is −0.39, with z along the axis of Vzz. These counts move charge from anions to cations, so they compare only between sites with like neighbours, and to about 0.03 electron. A positive imbalance makes Vzz more positive, but uneven p orbitals, which aren't counted, often outweigh it.", "The gradient at Ir is less sure than the known error says.", "The gradient at Ni1 and Ni2 is less sure than the known error says. In our repeats of gradients over 0.3 × 10²¹ V/m² that passed our other checks, our DFT code's and VASP's sizes differed by over a quarter at 17 of 48 sites of Ni, against 4% of the sites of most other elements.", "At Ni1, Ni2 and Zn, a coarser mesh of k-points may change the gradient by up to a quarter, or by 0.04 × 10²¹ V/m² where it is small.", "Where the asymmetry is near 1, Vzz's sign and axis say little."]}, "run_times": {"this_property": ["Our DFT code, r²SCAN single point with electric field gradients (6 atoms, 5,616 k-points): 33 s on 16 vCPUs (Intel Xeon).", "Our DFT code, r²SCAN single point with electric field gradients on a coarser k-mesh as a check (6 atoms, 2,304 k-points): 3.4 min on 4 vCPUs (Intel Xeon).", "Our DFT code, r²SCAN single point (6 atoms, 1,344 k-points): 56 s on 4 vCPUs (AMD EPYC).", "Together these used 26 vCPU-minutes."]}}